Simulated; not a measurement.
{"material": "IrSn₂ on Si(110)", "family": "metallic compounds on silicon and germanium", "design": {"semiconductor": "Si", "face": "(110)", "contact": "IrSn2"}, "name": "IrSn₂ on Si(110)", "semiconductor": "Si", "semiconductor_face": "(110)", "contact": "IrSn2", "contact_structure": "relaxed from COD 9009019", "contact_space_group": "Fm-3m", "spin": "none, so any magnetic order is left out", "terminating_element": null, "segregated_element": null, "method": "Periodic cells of alternating semiconductor and contact, each with two interfaces and its own orientation of the contact, which takes the strain. The learned potential PET-MAD chose each cell's endings and arrangement. Our DFT code then relaxed all but the semiconductor's middle in r²SCAN (PAW, 480 eV). A barrier joins r²SCAN's Fermi level to the bulk's HSE06 band edges through the electrostatic potential in that middle, with spin–orbit coupling in the valence edge. It and the interface energy are means of the cell's two interfaces. The interface energy is against the bulk semiconductor and the strained contact, whose strain energy is the learned potential's, at the chemical potentials given, which are in the middle of any range that is left free, and against the pure element for any added atoms. That with no reservoir has each cell at the potentials that favour it least, of those that the two crystals allow. A relaxation has settled once its forces are under 0.12 eV/Å and the next step promises under 0.03 eV, or once they are under 0.35 eV/Å and two steps have gained under 0.03 eV.", "check_against_measurements": {"summary": "This method failed its comparison with measurements on such contacts. Against published barriers of 12 compound contacts on Si and Ge, half of them sputtered nitrides and most with one reading, it was 0.30 eV off (root mean square). The difference between two contacts was 0.36 eV off, which is worse than the 0.26 eV of predicting none, and had the right sign in only 7 of 18 pairs that differ by 0.2 eV or more. Three of the nitrides, including the worst miss, had an amorphous layer at the interface, which the calculation lacks, but it fails without them too. SiGe and interface energies are unchecked. So these values are this method's, and aren't known to be a real contact's.", "properties": {}}, "notes": ["every interface is clean and at 0 K; the search lets the outer 3 to 4 Å of each crystal mix, which for a reactive metal can take up most or all of the contact, as that may be only 11 Å thick", "the search is short and can miss the lowest arrangement, and the barriers have no image lowering or band bending", "the k-mesh is shifted to leave out the zone's centre, so states at a band's very edge aren't sampled; a negative barrier means that the Fermi level lies in the band, and its size is rough", "VASP supplied the band edges' small steps from the k-mesh to the true extrema, and the spin–orbit shift"], "caution": "Some of these results are doubtful; see the notes after them.", "electron_barrier_eV": 0.63, "hole_barrier_eV": 0.49, "hse06_band_gap_eV": 1.12, "interface_energy_J_per_m2": 0.67, "interface_energy_with_no_reservoir_J_per_m2": 0.84, "values_are": "means over the cells", "cells_without_a_result": 0, "barrier_standard_error_eV": 0.08, "barrier_standard_error_is": "from the 0.14 eV by which such a contact's cells usually scatter", "chemical_potentials_against_the_elements_eV": {"Si": 0.0, "Ir": -0.57, "Sn": -0.29}, "cells": [{"contact_face": "(111)", "contact_strains_percent": [-1.3, -3.3], "area_angstrom2": 83.7, "formula": "Ir21Si100Sn29", "electron_barrier_eV": 0.57, "hole_barrier_eV": 0.55, "interface_energy_J_per_m2": 0.48, "rough_electron_barriers_at_the_semiconductors_upper_and_lower_faces_from_the_field_in_its_middle_eV": [0.45, 0.68], "depth_of_the_deepest_atom_whose_bonding_differs_from_the_bulks_angstrom": 3.8, "k_mesh": [4, 4, 1], "largest_force_eV_per_angstrom": 0.119, "relaxation_settled": true, "thickest_mixed_layer_angstrom": 2.0, "contact_atoms": 50, "contact_atoms_over_3.6_angstrom_from_the_semiconductors": 26, "structure_from_the_learned_potential": {"lattice_angstrom": [[-7.693, 0.0, 0.0], [-3.846, -10.879, 0.0], [-3.073, -4.672, 35.373]], "species": ["Sn", "Sn", "Sn", "Sn", "Sn", "Sn", "Sn", "Sn", "Sn", "Sn", "Ir", "Ir", "Ir", "Si", "Ir", "Ir", "Si", "Si", "Si", "Si", "Si", "Si", "Ir", "Si", "Si", "Si", "Si", "Si", "Si", "Si", "Si", "Si", "Si", "Si", "Si", "Si", "Si", "Si", "Si", "Si", "Si", "Si", "Si", "Si", "Si", "Si", "Si", "Si", "Si", "Si", "Si", "Si", "Si", "Si", "Si", "Si", "Si", "Si", "Si", "Si", "Si", "Si", "Si", "Si", "Si", "Si", "Si", "Si", "Si", "Si", "Si", "Si", "Si", "Si", "Si", "Si", "Si", "Si", "Si", "Si", "Si", "Si", "Si", "Si", "Si", "Si", "Si", "Si", "Si", "Si", "Si", "Si", "Si", "Si", "Si", "Si", "Si", "Si", "Si", "Si", "Si", "Si", "Si", "Si", "Si", "Si", "Si", "Si", "Si", "Si", "Si", "Si", "Si", "Si", "Si", "Ir", "Ir", "Ir", "Ir", "Ir", "Sn", "Sn", "Sn", "Sn", "Si", "Sn", "Sn", "Sn", "Sn", "Sn", "Ir", "Ir", "Ir", "Ir", "Ir", "Sn", "Sn", "Sn", "Sn", "Sn", "Sn", "Sn", "Sn", "Sn", "Sn", "Ir", "Ir", "Ir", "Ir", "Ir"], "cartesian_positions_angstrom": [[-9.952, -9.513, -15.141], [-2.23, -5.063, -15.057], [-6.092, -7.222, -15.03], [-2.322, -0.693, -14.958], [-6.067, -3.028, -14.863], [-3.402, -7.251, -13.399], [-7.485, -0.915, -13.264], [-7.498, -9.308, -13.196], [-3.383, -2.893, -12.942], [-7.659, -5.1, -12.873], [-10.013, -9.607, -12.347], [-5.876, -7.3, -12.26], [-2.401, -0.542, -11.976], [-4.698, -9.521, -11.988], [-6.086, -2.929, -11.944], [-2.557, -5.187, -11.754], [-4.952, -5.109, -11.774], [-4.904, -0.776, -11.677], [-9.743, -7.572, -11.055], [-8.241, -1.956, -10.87], [-7.453, -7.33, -10.487], [-4.349, -7.384, -10.336], [-5.869, -9.21, -9.973], [-1.554, -3.92, -9.874], [-9.706, -9.885, -9.865], [-5.781, -3.815, -9.705], [-3.666, -0.034, -9.692], [-3.776, -5.129, -9.564], [-0.273, -0.029, -9.458], [-7.498, -5.352, -9.266], [-9.595, -8.22, -7.88], [-5.746, -8.179, -7.806], [-1.946, -2.794, -7.744], [-3.792, -6.766, -7.725], [-3.802, -1.353, -7.735], [-5.788, -2.594, -7.691], [-7.785, -1.359, -7.563], [-7.67, -6.841, -7.521], [-9.606, -9.501, -5.834], [-5.742, -9.487, -5.802], [-5.772, -4.056, -5.81], [-1.943, -4.086, -5.778], [-7.707, -5.412, -5.7], [-3.851, -5.437, -5.768], [-3.817, 0.015, -5.798], [0.003, 0.032, -5.712], [-7.693, -6.8, -3.846], [-3.846, -6.8, -3.846], [-3.846, -1.36, -3.846], [-7.693, -1.36, -3.846], [-5.77, -2.72, -3.846], [-1.923, -2.72, -3.846], [-5.77, -8.159, -3.846], [-9.616, -8.159, -3.846], [-5.77, -4.08, -1.923], [-1.923, -4.08, -1.923], [-5.77, -9.519, -1.923], [-9.616, -9.519, -1.923], [-3.846, 0.0, -1.923], [0.0, 0.0, -1.923], [-3.846, -5.44, -1.923], [-7.693, -5.44, -1.923], [-3.846, -1.36, 0.0], [-7.693, -1.36, 0.0], [-3.846, -6.8, 0.0], [-7.693, -6.8, 0.0], [-5.77, -8.159, 0.0], [-9.616, -8.159, 0.0], [-1.923, -2.72, 0.0], [-5.77, -2.72, 0.0], [-5.77, -9.519, 1.923], [-9.616, -9.519, 1.923], [-1.923, -4.08, 1.923], [-5.77, -4.08, 1.923], [-3.846, -5.44, 1.923], [-7.693, -5.44, 1.923], [0.0, 0.0, 1.923], [-3.846, 0.0, 1.923], [-3.846, -6.8, 3.846], [-7.693, -6.8, 3.846], [-7.693, -1.36, 3.846], [-3.846, -1.36, 3.846], [-1.923, -2.72, 3.846], [-5.77, -2.72, 3.846], [-9.616, -8.159, 3.846], [-5.77, -8.159, 3.846], [-1.948, -4.037, 5.81], [-5.75, -4.07, 5.763], [-9.627, -9.541, 5.778], [-5.771, -9.558, 5.78], [-0.002, -0.012, 5.791], [-3.865, -0.015, 5.803], [-7.695, -5.35, 5.638], [-3.843, -5.465, 5.804], [-7.649, -6.844, 7.362], [-9.544, -8.138, 7.662], [-3.858, -6.874, 7.734], [-5.802, -2.722, 7.695], [-1.959, -2.647, 7.755], [-3.929, -1.346, 7.764], [-7.688, -1.313, 7.759], [-5.782, -8.236, 7.722], [-7.81, -5.498, 9.175], [-3.992, -5.404, 9.557], [-6.022, -4.116, 9.601], [-1.956, -4.112, 9.635], [-8.802, -8.883, 9.783], [-4.138, -0.44, 9.966], [-6.257, -9.002, 9.947], [-7.583, -0.503, 10.011], [-7.095, -6.965, 10.807], [-2.066, -1.253, 10.96], [-7.161, -2.685, 11.093], [-10.434, -9.652, 11.438], [-2.725, -5.562, 11.605], [-5.196, -5.507, 11.7], [-9.195, -7.65, 11.899], [-5.721, -0.953, 11.814], [-1.588, -3.356, 11.929], [-5.092, -10.075, 11.783], [-4.22, -3.138, 12.664], [-4.22, -7.69, 12.828], [-7.754, -9.835, 12.802], [-7.738, -5.371, 12.9], [-7.952, -1.104, 13.061], [-9.217, -7.602, 14.648], [-5.362, -1.034, 14.595], [-5.293, -5.398, 14.651], [-1.573, -3.273, 14.656], [-5.341, -9.802, 14.67], [-4.09, -3.214, 15.588], [-7.899, -1.096, 15.486], [-7.892, -9.767, 15.612], [-4.075, -7.608, 15.61], [-7.893, -5.434, 15.631], [-10.451, -9.777, 16.614], [-6.612, -7.596, 16.644], [-2.77, -5.427, 16.624], [-6.629, -3.248, 16.59], [-2.766, -1.078, 16.581], [-4.082, -3.253, 18.386], [-7.889, -1.056, 18.348], [-7.92, -9.732, 18.404], [-4.096, -7.602, 18.406], [-7.926, -5.469, 18.425], [-2.816, -5.491, 19.418], [-6.615, -3.22, 19.366], [-2.744, -1.052, 19.311], [-10.479, -9.756, 19.445], [-6.628, -7.579, 19.558]]}, "structure_relaxed_in_r2scan": {"lattice_angstrom": [[-7.693, 0.0, 0.0], [-3.846, -10.879, 0.0], [-3.064, -4.653, 35.417]], "species": ["Sn", "Sn", "Sn", "Sn", "Sn", "Sn", "Sn", "Sn", "Sn", "Sn", "Ir", "Ir", "Ir", "Si", "Ir", "Ir", "Si", "Si", "Si", "Si", "Si", "Si", "Ir", "Si", "Si", "Si", "Si", "Si", "Si", "Si", "Si", "Si", "Si", "Si", "Si", "Si", "Si", "Si", "Si", "Si", "Si", "Si", "Si", "Si", "Si", "Si", "Si", "Si", "Si", "Si", "Si", "Si", "Si", "Si", "Si", "Si", "Si", "Si", "Si", "Si", "Si", "Si", "Si", "Si", "Si", "Si", "Si", "Si", "Si", "Si", "Si", "Si", "Si", "Si", "Si", "Si", "Si", "Si", "Si", "Si", "Si", "Si", "Si", "Si", "Si", "Si", "Si", "Si", "Si", "Si", "Si", "Si", "Si", "Si", "Si", "Si", "Si", "Si", "Si", "Si", "Si", "Si", "Si", "Si", "Si", "Si", "Si", "Si", "Si", "Si", "Si", "Si", "Si", "Si", "Si", "Ir", "Ir", "Ir", "Ir", "Ir", "Sn", "Sn", "Sn", "Sn", "Si", "Sn", "Sn", "Sn", "Sn", "Sn", "Ir", "Ir", "Ir", "Ir", "Ir", "Sn", "Sn", "Sn", "Sn", "Sn", "Sn", "Sn", "Sn", "Sn", "Sn", "Ir", "Ir", "Ir", "Ir", "Ir"], "cartesian_positions_angstrom": [[-9.962, -9.543, -15.136], [-2.251, -5.092, -15.096], [-6.093, -7.244, -15.044], [-2.334, -0.715, -14.973], [-6.046, -3.033, -14.855], [-3.386, -7.245, -13.414], [-7.488, -0.93, -13.264], [-7.483, -9.325, -13.247], [-3.355, -2.896, -12.97], [-7.643, -5.097, -12.938], [-9.99, -9.625, -12.348], [-5.862, -7.339, -12.302], [-2.443, -0.533, -11.904], [-4.676, -9.521, -12.004], [-6.057, -2.923, -11.93], [-2.545, -5.193, -11.734], [-4.926, -5.12, -11.785], [-4.922, -0.796, -11.681], [-9.761, -7.59, -11.04], [-8.197, -1.979, -10.85], [-7.455, -7.307, -10.567], [-4.388, -7.332, -10.335], [-5.857, -9.194, -10.006], [-1.558, -3.906, -9.874], [-9.718, -9.916, -9.879], [-5.79, -3.83, -9.699], [-3.619, -0.009, -9.683], [-3.791, -5.149, -9.535], [-0.283, -0.017, -9.472], [-7.507, -5.358, -9.288], [-9.59, -8.222, -7.863], [-5.732, -8.168, -7.815], [-1.95, -2.798, -7.742], [-3.789, -6.76, -7.701], [-3.798, -1.34, -7.737], [-5.79, -2.583, -7.702], [-7.795, -1.34, -7.577], [-7.662, -6.836, -7.528], [-9.612, -9.509, -5.833], [-5.747, -9.476, -5.817], [-5.775, -4.053, -5.816], [-1.947, -4.086, -5.774], [-7.711, -5.416, -5.697], [-3.852, -5.435, -5.754], [-3.816, 0.018, -5.794], [-0.007, 0.03, -5.708], [-7.693, -6.8, -3.846], [-3.846, -6.8, -3.846], [-3.846, -1.36, -3.846], [-7.693, -1.36, -3.846], [-5.77, -2.72, -3.846], [-1.923, -2.72, -3.846], [-5.77, -8.159, -3.846], [-9.616, -8.159, -3.846], [-5.77, -4.08, -1.923], [-1.923, -4.08, -1.923], [-5.77, -9.519, -1.923], [-9.616, -9.519, -1.923], [-3.846, 0.0, -1.923], [0.0, 0.0, -1.923], [-3.846, -5.44, -1.923], [-7.693, -5.44, -1.923], [-3.846, -1.36, 0.0], [-7.693, -1.36, 0.0], [-3.846, -6.8, 0.0], [-7.693, -6.8, 0.0], [-5.77, -8.159, 0.0], [-9.616, -8.159, 0.0], [-1.923, -2.72, 0.0], [-5.77, -2.72, 0.0], [-5.77, -9.519, 1.923], [-9.616, -9.519, 1.923], [-1.923, -4.08, 1.923], [-5.77, -4.08, 1.923], [-3.846, -5.44, 1.923], [-7.693, -5.44, 1.923], [0.0, 0.0, 1.923], [-3.846, 0.0, 1.923], [-3.846, -6.8, 3.846], [-7.693, -6.8, 3.846], [-7.693, -1.36, 3.846], [-3.846, -1.36, 3.846], [-1.923, -2.72, 3.846], [-5.77, -2.72, 3.846], [-9.616, -8.159, 3.846], [-5.77, -8.159, 3.846], [-1.948, -4.028, 5.814], [-5.743, -4.066, 5.766], [-9.631, -9.539, 5.776], [-5.768, -9.558, 5.77], [-0.002, -0.015, 5.788], [-3.865, -0.01, 5.796], [-7.694, -5.339, 5.63], [-3.834, -5.464, 5.805], [-7.658, -6.843, 7.344], [-9.541, -8.16, 7.675], [-3.848, -6.874, 7.735], [-5.794, -2.703, 7.682], [-1.967, -2.639, 7.762], [-3.927, -1.307, 7.78], [-7.689, -1.287, 7.784], [-5.783, -8.226, 7.696], [-7.819, -5.486, 9.144], [-4.002, -5.412, 9.564], [-6.028, -4.113, 9.568], [-1.956, -4.128, 9.627], [-8.773, -8.902, 9.793], [-4.147, -0.458, 10.018], [-6.254, -8.954, 9.926], [-7.57, -0.51, 10.049], [-7.103, -6.953, 10.788], [-2.077, -1.265, 10.958], [-7.14, -2.702, 11.081], [-10.423, -9.644, 11.471], [-2.711, -5.551, 11.609], [-5.198, -5.502, 11.682], [-9.19, -7.614, 11.884], [-5.738, -0.968, 11.85], [-1.587, -3.357, 11.921], [-5.087, -10.07, 11.735], [-4.234, -3.137, 12.702], [-4.23, -7.696, 12.822], [-7.752, -9.834, 12.824], [-7.736, -5.373, 12.921], [-7.965, -1.116, 13.078], [-9.213, -7.615, 14.624], [-5.369, -1.026, 14.626], [-5.291, -5.401, 14.639], [-1.571, -3.28, 14.651], [-5.319, -9.812, 14.656], [-4.088, -3.211, 15.58], [-7.923, -1.113, 15.497], [-7.871, -9.752, 15.604], [-4.068, -7.617, 15.594], [-7.901, -5.456, 15.624], [-10.452, -9.782, 16.635], [-6.605, -7.604, 16.67], [-2.775, -5.438, 16.636], [-6.641, -3.263, 16.607], [-2.783, -1.079, 16.602], [-4.079, -3.265, 18.389], [-7.886, -1.051, 18.368], [-7.915, -9.733, 18.42], [-4.085, -7.607, 18.402], [-7.928, -5.467, 18.443], [-2.826, -5.506, 19.471], [-6.618, -3.203, 19.41], [-2.756, -1.08, 19.34], [-10.466, -9.744, 19.502], [-6.619, -7.58, 19.576]]}}, {"contact_face": "(110)", "contact_strains_percent": [4.6, 4.6], "area_angstrom2": 62.8, "formula": "Ir14Si76Sn24", "electron_barrier_eV": 0.7, "hole_barrier_eV": 0.42, "interface_energy_J_per_m2": 0.68, "rough_electron_barriers_at_the_semiconductors_upper_and_lower_faces_from_the_field_in_its_middle_eV": [0.88, 0.52], "k_mesh": [4, 4, 1], "largest_force_eV_per_angstrom": 0.101, "relaxation_settled": true, "thickest_mixed_layer_angstrom": 0.9, "contact_atoms": 38, "contact_atoms_over_3.6_angstrom_from_the_semiconductors": 23, "structure_from_the_learned_potential": {"lattice_angstrom": [[3.846, 5.44, 0.0], [-7.693, 5.44, 0.0], [1.644, -2.435, 37.672]], "species": ["Sn", "Sn", "Ir", "Sn", "Ir", "Sn", "Sn", "Sn", "Ir", "Sn", "Ir", "Sn", "Si", "Si", "Si", "Si", "Si", "Si", "Si", "Si", "Si", "Si", "Si", "Si", "Si", "Si", "Si", "Si", "Si", "Si", "Si", "Si", "Si", "Si", "Si", "Si", "Si", "Si", "Si", "Si", "Si", "Si", "Si", "Si", "Si", "Si", "Si", "Si", "Si", "Si", "Si", "Si", "Si", "Si", "Si", "Si", "Si", "Si", "Si", "Si", "Si", "Si", "Si", "Si", "Si", "Si", "Si", "Si", "Si", "Si", "Si", "Si", "Si", "Si", "Si", "Si", "Si", "Si", "Si", "Si", "Si", "Si", "Si", "Si", "Si", "Si", "Ir", "Ir", "Si", "Si", "Ir", "Sn", "Sn", "Ir", "Sn", "Sn", "Sn", "Sn", "Ir", "Ir", "Sn", "Sn", "Sn", "Sn", "Ir", "Ir", "Sn", "Sn", "Sn", "Sn", "Ir", "Ir", "Sn", "Sn"], "cartesian_positions_angstrom": [[0.947, 6.716, -15.938], [-1.221, 3.928, -15.839], [-3.981, 3.955, -15.77], [-4.848, 6.57, -15.732], [-0.094, 1.339, -15.665], [-3.125, 9.53, -15.56], [1.229, 2.984, -14.04], [-1.09, 7.77, -13.894], [-0.074, 5.296, -13.809], [-2.954, 5.34, -13.57], [-3.818, 7.987, -13.36], [2.473, 6.242, -13.278], [-4.047, 9.822, -11.7], [-0.014, 4.176, -11.685], [-2.14, 8.361, -11.522], [-5.678, 8.148, -11.502], [-3.817, 3.997, -11.485], [-1.852, 2.688, -11.464], [-1.93, 6.836, -9.685], [0.013, 5.472, -9.682], [-5.749, 6.766, -9.616], [-3.821, 5.428, -9.616], [3.841, 5.451, -9.602], [-1.91, 1.374, -9.552], [-0.0, 4.11, -7.734], [-1.909, 8.153, -7.714], [1.919, 2.728, -7.713], [-3.834, 9.504, -7.702], [-3.838, 4.089, -7.68], [-1.914, 2.74, -7.657], [-1.914, 6.802, -5.779], [-5.772, 6.809, -5.779], [-1.916, 1.36, -5.758], [-3.847, 5.451, -5.763], [0.004, -0.004, -5.777], [0.007, 5.438, -5.78], [-3.846, 4.08, -3.846], [-3.846, 9.519, -3.846], [0.0, 4.08, -3.846], [-1.923, 8.159, -3.846], [1.923, 2.72, -3.846], [-1.923, 2.72, -3.846], [-1.923, 6.8, -1.923], [-5.77, 6.8, -1.923], [-1.923, 1.36, -1.923], [-3.846, 5.44, -1.923], [0.0, 0.0, -1.923], [0.0, 5.44, -1.923], [-3.846, 4.08, 0.0], [-3.846, 9.519, 0.0], [0.0, 4.08, 0.0], [-1.923, 8.159, 0.0], [1.923, 2.72, 0.0], [-1.923, 2.72, 0.0], [-1.923, 6.8, 1.923], [-5.77, 6.8, 1.923], [-1.923, 1.36, 1.923], [-3.846, 5.44, 1.923], [0.0, 0.0, 1.923], [0.0, 5.44, 1.923], [-3.846, 4.08, 3.846], [-3.846, 9.519, 3.846], [0.0, 4.08, 3.846], [-1.923, 8.159, 3.846], [1.923, 2.72, 3.846], [-1.923, 2.72, 3.846], [-1.925, 6.811, 5.828], [-5.758, 6.777, 5.746], [-1.94, 1.373, 5.768], [-3.839, 5.426, 5.79], [-0.013, 0.023, 5.729], [-0.008, 5.444, 5.775], [-3.856, 9.527, 7.608], [0.022, 4.004, 7.642], [-1.948, 2.712, 7.704], [-5.739, 8.107, 7.667], [-3.859, 4.12, 7.764], [-1.948, 8.182, 7.78], [-3.802, 10.861, 9.52], [-1.88, 1.358, 9.635], [0.217, 5.059, 9.733], [-5.802, 6.958, 9.752], [-3.836, 5.407, 9.793], [-2.261, 7.488, 10.083], [-3.976, 9.007, 11.067], [-5.454, 4.229, 11.038], [-1.785, 5.408, 11.171], [1.312, 3.276, 11.348], [-1.252, 2.9, 11.399], [0.445, 5.406, 12.053], [-2.386, 9.689, 13.179], [0.63, 1.487, 13.211], [-3.232, 4.22, 13.216], [1.571, 7.013, 13.31], [-1.466, 7.107, 13.286], [2.591, 4.377, 13.539], [0.457, 5.613, 15.486], [-3.341, 8.244, 15.537], [1.525, 2.855, 15.49], [-2.356, 5.625, 15.466], [-5.196, 5.594, 15.423], [-1.286, 2.961, 15.479], [-3.33, 4.221, 17.622], [0.523, 1.433, 17.597], [1.508, 6.982, 17.609], [-2.32, 9.683, 17.629], [2.485, 4.324, 17.625], [-1.333, 7.016, 17.636], [-3.265, 8.283, 19.77], [0.458, 5.604, 19.788], [-2.329, 5.633, 19.816], [1.499, 2.871, 19.707], [-1.332, 2.951, 19.711], [-5.163, 5.66, 19.782]]}, "structure_relaxed_in_r2scan": {"lattice_angstrom": [[3.846, 5.44, 0.0], [-7.693, 5.44, 0.0], [1.622, -2.477, 37.589]], "species": ["Sn", "Sn", "Ir", "Sn", "Ir", "Sn", "Sn", "Sn", "Ir", "Sn", "Ir", "Sn", "Si", "Si", "Si", "Si", "Si", "Si", "Si", "Si", "Si", "Si", "Si", "Si", "Si", "Si", "Si", "Si", "Si", "Si", "Si", "Si", "Si", "Si", "Si", "Si", "Si", "Si", "Si", "Si", "Si", "Si", "Si", "Si", "Si", "Si", "Si", "Si", "Si", "Si", "Si", "Si", "Si", "Si", "Si", "Si", "Si", "Si", "Si", "Si", "Si", "Si", "Si", "Si", "Si", "Si", "Si", "Si", "Si", "Si", "Si", "Si", "Si", "Si", "Si", "Si", "Si", "Si", "Si", "Si", "Si", "Si", "Si", "Si", "Si", "Si", "Ir", "Ir", "Si", "Si", "Ir", "Sn", "Sn", "Ir", "Sn", "Sn", "Sn", "Sn", "Ir", "Ir", "Sn", "Sn", "Sn", "Sn", "Ir", "Ir", "Sn", "Sn", "Sn", "Sn", "Ir", "Ir", "Sn", "Sn"], "cartesian_positions_angstrom": [[0.976, 6.752, -15.901], [-1.204, 3.961, -15.822], [-3.945, 4.026, -15.738], [-4.855, 6.604, -15.738], [-0.093, 1.404, -15.644], [-3.109, 9.585, -15.598], [1.236, 3.026, -14.031], [-1.111, 7.817, -13.951], [-0.112, 5.347, -13.735], [-2.945, 5.358, -13.539], [-3.805, 8.022, -13.342], [2.506, 6.225, -13.304], [-4.069, 9.833, -11.68], [-0.052, 4.138, -11.684], [-2.167, 8.329, -11.521], [-5.693, 8.163, -11.489], [-3.832, 3.966, -11.493], [-1.868, 2.654, -11.464], [-1.941, 6.815, -9.684], [0.006, 5.449, -9.69], [-5.745, 6.764, -9.616], [-3.832, 5.405, -9.607], [3.854, 5.447, -9.578], [-1.916, 1.349, -9.549], [-0.004, 4.096, -7.738], [-1.915, 8.138, -7.711], [1.919, 2.718, -7.709], [-3.834, 9.492, -7.696], [-3.841, 4.071, -7.678], [-1.916, 2.724, -7.654], [-1.916, 6.793, -5.776], [-5.773, 6.806, -5.776], [-1.917, 1.351, -5.756], [-3.85, 5.444, -5.765], [0.006, -0.009, -5.776], [0.005, 5.429, -5.784], [-3.846, 4.08, -3.846], [-3.846, 9.519, -3.846], [0.0, 4.08, -3.846], [-1.923, 8.159, -3.846], [1.923, 2.72, -3.846], [-1.923, 2.72, -3.846], [-1.923, 6.8, -1.923], [-5.77, 6.8, -1.923], [-1.923, 1.36, -1.923], [-3.846, 5.44, -1.923], [0.0, 0.0, -1.923], [0.0, 5.44, -1.923], [-3.846, 4.08, 0.0], [-3.846, 9.519, 0.0], [0.0, 4.08, 0.0], [-1.923, 8.159, 0.0], [1.923, 2.72, 0.0], [-1.923, 2.72, 0.0], [-1.923, 6.8, 1.923], [-5.77, 6.8, 1.923], [-1.923, 1.36, 1.923], [-3.846, 5.44, 1.923], [0.0, 0.0, 1.923], [0.0, 5.44, 1.923], [-3.846, 4.08, 3.846], [-3.846, 9.519, 3.846], [0.0, 4.08, 3.846], [-1.923, 8.159, 3.846], [1.923, 2.72, 3.846], [-1.923, 2.72, 3.846], [-1.935, 6.811, 5.821], [-5.76, 6.774, 5.747], [-1.947, 1.372, 5.769], [-3.841, 5.422, 5.788], [-0.016, 0.022, 5.736], [-0.018, 5.445, 5.772], [-3.856, 9.532, 7.625], [0.014, 4.0, 7.629], [-1.966, 2.709, 7.711], [-5.741, 8.11, 7.666], [-3.869, 4.126, 7.765], [-1.944, 8.174, 7.777], [-3.787, 10.874, 9.542], [-1.89, 1.347, 9.645], [0.223, 5.002, 9.731], [-5.784, 6.959, 9.747], [-3.844, 5.423, 9.789], [-2.245, 7.499, 10.07], [-3.94, 9.01, 11.053], [-5.372, 4.16, 11.059], [-1.768, 5.417, 11.16], [1.312, 3.298, 11.327], [-1.263, 2.91, 11.404], [0.472, 5.448, 12.032], [-2.393, 9.688, 13.175], [0.621, 1.487, 13.2], [-3.221, 4.229, 13.222], [1.615, 7.021, 13.281], [-1.452, 7.112, 13.289], [2.594, 4.377, 13.514], [0.479, 5.629, 15.476], [-3.348, 8.238, 15.501], [1.53, 2.845, 15.438], [-2.345, 5.626, 15.424], [-5.181, 5.606, 15.393], [-1.275, 2.981, 15.49], [-3.34, 4.215, 17.58], [0.528, 1.441, 17.572], [1.503, 6.999, 17.597], [-2.328, 9.686, 17.57], [2.486, 4.318, 17.593], [-1.33, 7.028, 17.6], [-3.284, 8.28, 19.705], [0.459, 5.615, 19.741], [-2.33, 5.626, 19.765], [1.493, 2.87, 19.702], [-1.312, 2.982, 19.663], [-5.159, 5.654, 19.716]]}}, {"contact_face": "(110)", "contact_strains_percent": [-1.3, -1.3], "area_angstrom2": 83.7, "formula": "Ir18Si112Sn35", "electron_barrier_eV": 0.63, "hole_barrier_eV": 0.49, "interface_energy_J_per_m2": 0.83, "rough_electron_barriers_at_the_semiconductors_upper_and_lower_faces_from_the_field_in_its_middle_eV": [0.57, 0.7], "k_mesh": [4, 4, 1], "largest_force_eV_per_angstrom": 0.041, "relaxation_settled": true, "thickest_mixed_layer_angstrom": 0.5, "contact_atoms": 53, "contact_atoms_over_3.6_angstrom_from_the_semiconductors": 33, "structure_from_the_learned_potential": {"lattice_angstrom": [[7.693, 0.0, 0.0], [0.0, 10.879, 0.0], [2.534, 2.861, 40.578]], "species": ["Sn", "Sn", "Sn", "Sn", "Ir", "Sn", "Ir", "Sn", "Ir", "Sn", "Si", "Ir", "Sn", "Sn", "Sn", "Sn", "Ir", "Ir", "Si", "Si", "Si", "Si", "Si", "Si", "Si", "Si", "Si", "Si", "Si", "Si", "Si", "Si", "Si", "Si", "Si", "Si", "Si", "Si", "Si", "Si", "Si", "Si", "Si", "Si", "Si", "Si", "Si", "Si", "Si", "Si", "Si", "Si", "Si", "Si", "Si", "Si", "Si", "Si", "Si", "Si", "Si", "Si", "Si", "Si", "Si", "Si", "Si", "Si", "Si", "Si", "Si", "Si", "Si", "Si", "Si", "Si", "Si", "Si", "Si", "Si", "Si", "Si", "Si", "Si", "Si", "Si", "Si", "Si", "Si", "Si", "Si", "Si", "Si", "Si", "Si", "Si", "Si", "Si", "Si", "Si", "Si", "Si", "Si", "Si", "Si", "Si", "Si", "Si", "Si", "Si", "Si", "Si", "Si", "Si", "Si", "Si", "Si", "Si", "Si", "Si", "Si", "Si", "Si", "Si", "Si", "Si", "Si", "Si", "Si", "Ir", "Sn", "Sn", "Sn", "Sn", "Ir", "Ir", "Sn", "Sn", "Ir", "Ir", "Ir", "Sn", "Sn", "Sn", "Sn", "Sn", "Sn", "Sn", "Sn", "Sn", "Sn", "Sn", "Sn", "Ir", "Ir", "Ir", "Sn", "Sn", "Sn", "Sn", "Sn", "Sn", "Ir", "Ir", "Ir"], "cartesian_positions_angstrom": [[3.55, 4.088, -17.853], [0.964, 7.848, -17.838], [6.095, 5.959, -17.758], [3.554, 9.547, -17.721], [6.142, 8.727, -17.76], [0.907, 2.315, -17.624], [0.962, 5.052, -17.751], [6.116, 0.566, -17.507], [3.434, 1.364, -17.478], [2.354, 6.128, -15.83], [2.142, 0.341, -15.716], [4.746, 5.075, -15.592], [5.025, 7.91, -15.441], [7.346, 4.013, -15.406], [7.559, 9.422, -15.316], [4.516, 2.488, -15.308], [2.507, 8.814, -15.229], [7.63, 1.214, -15.175], [3.447, 10.49, -13.61], [5.688, 1.038, -13.602], [2.135, 7.113, -13.34], [3.922, 5.458, -13.335], [0.224, 5.588, -13.362], [5.879, 6.741, -13.273], [1.243, 0.814, -13.177], [5.73, 2.58, -11.691], [0.211, 9.82, -11.641], [3.776, 3.912, -11.59], [1.8, 2.569, -11.589], [5.928, 8.366, -11.57], [7.661, 4.034, -11.59], [3.882, 9.529, -11.491], [1.945, 8.261, -11.338], [3.864, 5.408, -9.703], [5.796, 6.85, -9.698], [7.659, 5.402, -9.644], [5.802, 1.387, -9.637], [3.872, 0.048, -9.607], [1.909, 6.737, -9.582], [0.028, 0.025, -9.572], [1.932, 1.386, -9.566], [3.875, 4.116, -7.712], [5.764, 8.143, -7.715], [3.851, 9.517, -7.708], [5.777, 2.733, -7.703], [1.928, 8.139, -7.686], [7.692, 9.497, -7.692], [7.691, 4.091, -7.688], [1.944, 2.764, -7.676], [5.773, 6.807, -5.773], [5.772, 1.359, -5.78], [1.93, 6.798, -5.757], [1.93, 1.366, -5.773], [0.004, -0.002, -5.776], [0.0, 5.447, -5.765], [3.848, -0.003, -5.776], [3.856, 5.446, -5.769], [0.0, 9.519, -3.846], [0.0, 4.08, -3.846], [3.846, 9.519, -3.846], [3.846, 4.08, -3.846], [1.923, 2.72, -3.846], [1.923, 8.159, -3.846], [5.77, 2.72, -3.846], [5.77, 8.159, -3.846], [1.923, 1.36, -1.923], [1.923, 6.8, -1.923], [5.77, 1.36, -1.923], [5.77, 6.8, -1.923], [3.846, 5.44, -1.923], [3.846, 0.0, -1.923], [0.0, 5.44, -1.923], [0.0, 0.0, -1.923], [3.846, 4.08, 0.0], [3.846, 9.519, 0.0], [0.0, 4.08, 0.0], [0.0, 9.519, 0.0], [5.77, 8.159, 0.0], [5.77, 2.72, 0.0], [1.923, 8.159, 0.0], [1.923, 2.72, 0.0], [5.77, 6.8, 1.923], [5.77, 1.36, 1.923], [1.923, 6.8, 1.923], [1.923, 1.36, 1.923], [0.0, 0.0, 1.923], [0.0, 5.44, 1.923], [3.846, 0.0, 1.923], [3.846, 5.44, 1.923], [0.0, 9.519, 3.846], [0.0, 4.08, 3.846], [3.846, 9.519, 3.846], [3.846, 4.08, 3.846], [1.923, 2.72, 3.846], [1.923, 8.159, 3.846], [5.77, 2.72, 3.846], [5.77, 8.159, 3.846], [1.924, 1.359, 5.766], [1.92, 6.796, 5.773], [5.765, 1.36, 5.773], [5.763, 6.788, 5.763], [3.844, 5.444, 5.766], [3.843, -0.008, 5.777], [-0.004, 5.437, 5.777], [-0.008, -0.006, 5.769], [7.65, 9.461, 7.658], [1.952, 2.764, 7.66], [3.832, 9.496, 7.698], [5.769, 2.73, 7.696], [0.004, 4.085, 7.713], [3.873, 4.122, 7.714], [5.729, 8.104, 7.713], [1.905, 8.142, 7.712], [-0.006, 0.027, 9.482], [1.909, 1.316, 9.484], [3.849, -0.014, 9.612], [5.751, 1.36, 9.612], [7.679, 5.442, 9.649], [1.914, 6.779, 9.644], [5.788, 6.816, 9.71], [3.805, 5.407, 9.713], [4.089, 9.439, 11.493], [5.501, 2.782, 11.495], [6.166, 8.381, 11.475], [3.425, 3.838, 11.478], [0.389, 9.889, 11.548], [1.511, 2.329, 11.551], [7.471, 4.067, 11.544], [2.121, 8.15, 11.535], [0.95, 0.668, 13.344], [6.099, 1.433, 13.628], [3.496, 10.788, 13.63], [6.061, 6.978, 13.659], [3.545, 5.236, 13.669], [6.245, 4.309, 13.655], [3.358, 7.907, 13.639], [0.995, 8.954, 14.035], [0.918, 3.265, 14.046], [4.803, 0.674, 15.905], [7.307, 7.92, 15.965], [2.294, 4.296, 15.993], [4.722, 8.806, 15.89], [4.881, 3.417, 15.916], [7.338, 5.227, 16.056], [2.26, 6.983, 16.038], [2.26, 1.527, 16.066], [7.341, 10.697, 16.064], [6.082, 7.037, 18.273], [0.982, 3.424, 18.306], [3.563, 10.642, 18.276], [3.515, 5.166, 18.322], [6.039, 1.596, 18.28], [0.933, 8.808, 18.267], [6.083, 4.298, 18.307], [0.959, 0.677, 18.273], [3.521, 7.925, 18.247], [2.255, 7.026, 20.545], [4.807, 3.419, 20.643], [7.397, 10.646, 20.541], [7.342, 5.137, 20.621], [2.199, 1.612, 20.542], [4.785, 8.817, 20.532], [2.217, 4.311, 20.657], [4.816, 0.685, 20.553], [7.371, 7.904, 20.532]]}, "structure_relaxed_in_r2scan": {"lattice_angstrom": [[7.693, 0.0, 0.0], [0.0, 10.879, 0.0], [2.538, 2.853, 40.584]], "species": ["Sn", "Sn", "Sn", "Sn", "Ir", "Sn", "Ir", "Sn", "Ir", "Sn", "Si", "Ir", "Sn", "Sn", "Sn", "Sn", "Ir", "Ir", "Si", "Si", "Si", "Si", "Si", "Si", "Si", "Si", "Si", "Si", "Si", "Si", "Si", "Si", "Si", "Si", "Si", "Si", "Si", "Si", "Si", "Si", "Si", "Si", "Si", "Si", "Si", "Si", "Si", "Si", "Si", "Si", "Si", "Si", "Si", "Si", "Si", "Si", "Si", "Si", "Si", "Si", "Si", "Si", "Si", "Si", "Si", "Si", "Si", "Si", "Si", "Si", "Si", "Si", "Si", "Si", "Si", "Si", "Si", "Si", "Si", "Si", "Si", "Si", "Si", "Si", "Si", "Si", "Si", "Si", "Si", "Si", "Si", "Si", "Si", "Si", "Si", "Si", "Si", "Si", "Si", "Si", "Si", "Si", "Si", "Si", "Si", "Si", "Si", "Si", "Si", "Si", "Si", "Si", "Si", "Si", "Si", "Si", "Si", "Si", "Si", "Si", "Si", "Si", "Si", "Si", "Si", "Si", "Si", "Si", "Si", "Ir", "Sn", "Sn", "Sn", "Sn", "Ir", "Ir", "Sn", "Sn", "Ir", "Ir", "Ir", "Sn", "Sn", "Sn", "Sn", "Sn", "Sn", "Sn", "Sn", "Sn", "Sn", "Sn", "Sn", "Ir", "Ir", "Ir", "Sn", "Sn", "Sn", "Sn", "Sn", "Sn", "Ir", "Ir", "Ir"], "cartesian_positions_angstrom": [[3.549, 4.08, -17.843], [0.99, 7.825, -17.807], [6.094, 5.959, -17.743], [3.544, 9.547, -17.723], [6.138, 8.713, -17.721], [0.885, 2.31, -17.615], [0.965, 5.017, -17.777], [6.113, 0.568, -17.526], [3.412, 1.36, -17.466], [2.294, 6.065, -15.786], [2.132, 0.355, -15.702], [4.734, 5.091, -15.585], [4.975, 7.907, -15.428], [7.357, 4.016, -15.41], [7.53, 9.422, -15.357], [4.534, 2.496, -15.303], [2.46, 8.799, -15.222], [7.599, 1.198, -15.194], [3.422, 10.478, -13.616], [5.658, 0.994, -13.596], [2.157, 7.131, -13.325], [3.916, 5.466, -13.327], [0.256, 5.594, -13.364], [5.896, 6.739, -13.275], [1.241, 0.82, -13.185], [5.744, 2.559, -11.699], [0.22, 9.822, -11.658], [3.788, 3.903, -11.607], [1.813, 2.561, -11.609], [5.927, 8.371, -11.574], [7.669, 4.024, -11.594], [3.872, 9.535, -11.492], [1.938, 8.259, -11.324], [3.866, 5.402, -9.714], [5.792, 6.847, -9.701], [7.654, 5.394, -9.651], [5.806, 1.389, -9.636], [3.872, 0.052, -9.609], [1.908, 6.724, -9.582], [0.025, 0.022, -9.581], [1.927, 1.388, -9.576], [3.877, 4.118, -7.716], [5.763, 8.14, -7.716], [3.85, 9.515, -7.714], [5.777, 2.731, -7.701], [1.93, 8.133, -7.688], [7.693, 9.491, -7.7], [7.689, 4.091, -7.689], [1.945, 2.765, -7.684], [5.771, 6.806, -5.772], [5.77, 1.358, -5.781], [1.93, 6.798, -5.757], [1.929, 1.368, -5.78], [0.003, -0.006, -5.781], [0.0, 5.448, -5.767], [3.846, -0.007, -5.78], [3.856, 5.446, -5.771], [0.0, 9.519, -3.846], [0.0, 4.08, -3.846], [3.846, 9.519, -3.846], [3.846, 4.08, -3.846], [1.923, 2.72, -3.846], [1.923, 8.159, -3.846], [5.77, 2.72, -3.846], [5.77, 8.159, -3.846], [1.923, 1.36, -1.923], [1.923, 6.8, -1.923], [5.77, 1.36, -1.923], [5.77, 6.8, -1.923], [3.846, 5.44, -1.923], [3.846, 0.0, -1.923], [0.0, 5.44, -1.923], [0.0, 0.0, -1.923], [3.846, 4.08, 0.0], [3.846, 9.519, 0.0], [0.0, 4.08, 0.0], [0.0, 9.519, 0.0], [5.77, 8.159, 0.0], [5.77, 2.72, 0.0], [1.923, 8.159, 0.0], [1.923, 2.72, 0.0], [5.77, 6.8, 1.923], [5.77, 1.36, 1.923], [1.923, 6.8, 1.923], [1.923, 1.36, 1.923], [0.0, 0.0, 1.923], [0.0, 5.44, 1.923], [3.846, 0.0, 1.923], [3.846, 5.44, 1.923], [0.0, 9.519, 3.846], [0.0, 4.08, 3.846], [3.846, 9.519, 3.846], [3.846, 4.08, 3.846], [1.923, 2.72, 3.846], [1.923, 8.159, 3.846], [5.77, 2.72, 3.846], [5.77, 8.159, 3.846], [1.925, 1.362, 5.768], [1.919, 6.801, 5.779], [5.766, 1.361, 5.775], [5.764, 6.789, 5.762], [3.845, 5.445, 5.765], [3.844, -0.005, 5.777], [-0.002, 5.433, 5.782], [-0.007, -0.005, 5.769], [7.644, 9.463, 7.658], [1.962, 2.768, 7.66], [3.835, 9.497, 7.696], [5.771, 2.732, 7.697], [0.008, 4.083, 7.722], [3.878, 4.131, 7.713], [5.728, 8.1, 7.711], [1.904, 8.147, 7.719], [-0.004, 0.03, 9.478], [1.914, 1.319, 9.478], [3.855, -0.019, 9.616], [5.748, 1.368, 9.617], [7.686, 5.437, 9.661], [1.914, 6.792, 9.657], [5.796, 6.814, 9.702], [3.807, 5.419, 9.703], [4.131, 9.438, 11.496], [5.472, 2.789, 11.498], [6.215, 8.382, 11.465], [3.388, 3.846, 11.463], [0.429, 9.905, 11.536], [1.48, 2.328, 11.534], [7.461, 4.066, 11.549], [2.136, 8.161, 11.547], [0.962, 0.679, 13.341], [6.113, 1.428, 13.616], [3.503, 10.81, 13.609], [6.056, 6.992, 13.653], [3.559, 5.225, 13.664], [6.267, 4.326, 13.695], [3.345, 7.896, 13.675], [0.987, 8.961, 14.042], [0.937, 3.273, 14.043], [4.803, 0.674, 15.899], [7.315, 7.905, 15.967], [2.291, 4.307, 15.992], [4.726, 8.816, 15.902], [4.884, 3.406, 15.927], [7.334, 5.231, 16.065], [2.27, 6.975, 16.038], [2.261, 1.53, 16.069], [7.342, 10.693, 16.071], [6.078, 7.03, 18.292], [0.994, 3.409, 18.312], [3.574, 10.64, 18.276], [3.515, 5.168, 18.339], [6.034, 1.591, 18.291], [0.921, 8.815, 18.282], [6.089, 4.288, 18.302], [0.96, 0.67, 18.29], [3.507, 7.932, 18.245], [2.249, 7.008, 20.53], [4.821, 3.413, 20.646], [7.408, 10.636, 20.568], [7.344, 5.139, 20.613], [2.203, 1.605, 20.582], [4.773, 8.818, 20.536], [2.222, 4.296, 20.669], [4.818, 0.679, 20.559], [7.361, 7.905, 20.561]]}}], "notes_on_the_results": {"notes": ["at hole barriers under 0.25 eV the Fermi level is inside r²SCAN's own valence band, whose holes may hold the barrier up", "in 1 of its 3 cells the two crystals have mixed, so the interface isn't abrupt: the barrier there is that of the mixed layer found, and not of the contact's own crystal and face, and the interface energy includes the heat of that reaction, as far as this thin cell and short search let it go", "the search could add or remove atoms at the chemical potentials given, as if from a reservoir, and the interface energy includes what that gained; had the two crystals been their only source, with pure elements left over, the same cells would give 0.84 J/m², or less if those elements reacted in turn"]}, "run_times": ["structure search with the learned potential PET-MAD, 3 runs (114 to 165 atoms): 498 to 793 s each on 16 vCPUs (AMD EPYC).", "r²SCAN relaxation in our DFT code, 3 runs (114 to 165 atoms): 61 to 121 s each on 16 vCPUs (AMD EPYC).", "r²SCAN single point in our DFT code (150 atoms): 504 s on 16 vCPUs (AMD EPYC).", "r²SCAN single point in our DFT code, 2 runs (114 to 165 atoms): 147 to 212 s each on 16 vCPUs (Intel Xeon)."]}